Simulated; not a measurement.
{"formula": "Ni2PtSe4", "space_group": "Fd-3m", "property": "relaxed structure and formation energy", "method": {"name": "r²SCAN", "program": "dft", "known_error": "On compounds other than oxides and halides in our tests, it missed measured formation enthalpies by 0.06 eV per atom and volumes by 1.6% on average. Its competing phases and elements may have used any of our builds. Put on one zero, their energies agreed within 0.13 meV per atom in nine of ten, but about one magnetic run in fifty ended in another state."}, "notes": ["A learned potential took the relaxation's first steps, and DFT finished it. No distortion of lower symmetry was looked for, except any that an order of spins or orbitals brings, so the crystal may be unstable against one.", "The values with spin–orbit coupling rest on a further run, with no atom moved. All the others leave it out.", "The hull is built from a list of measured and predicted phases of these elements, in the same method. Most of those were relaxed by a learned potential and then loosely by DFT, which in a few left the potential's cell as it was.", "In our tests the cohesive energies of 22 transition metals missed by 0.4 eV per atom on average, and a compound carries its elements' errors in proportion.", "The states at the Fermi level are averaged over about 0.1 eV.", "The formation energy is relative to ferromagnetic fcc Ni, fcc Pt and trigonal Se.", "Our list of phases has no other structure of this formula, so none was compared."], "structure": {"origin_choice": 2, "cell": {"a": 10.14}, "sites": [["Ni", "16c", 0, 0, 0], ["Pt", "8b", 0.375, 0.375, 0.375], ["Se", "32e", 0.2368, 0.2368, 0.2368]], "relaxed_in": "r²SCAN", "before_relaxation": {"source": "a calculated one from the Alexandria database", "space_group": "Fd-3m", "origin_choice": 2, "cell": {"a": 10.225}, "sites": [["Ni", "16c", 0, 0, 0], ["Pt", "8b", 0.375, 0.375, 0.375], ["Se", "32e", 0.2363, 0.2363, 0.2363]]}}, "values": {"formation_energy_eV_per_atom": -0.322, "energy_above_hull_meV_per_atom": 73, "cohesive_energy_eV_per_atom": 3.91, "band_gap_eV": 0.0, "states_at_fermi_level_per_eV_per_atom": 0.48, "unenhanced_sommerfeld_coefficient_mJ_per_K2_per_mol_of_atoms": 1.13, "density_g_per_cm3": 8.01, "volume_Å3_per_atom": 18.62, "magnetic_order": "none", "formation_energy_with_spin_orbit_eV_per_atom": -0.313, "band_gap_with_spin_orbit_eV": 0.0, "states_at_fermi_level_with_spin_orbit_per_eV_per_atom": 0.49, "dimensions_of_bonding": 3, "is_polar": false, "nearest_neighbours_Å": {"Ni–Se": 2.41, "Pt–Se": 2.43}, "neighbours": {"Ni": "6 Se at 2.41 Å [NiSe₆ octahedron, angles 83 to 97°]", "Pt": "4 Se at 2.43 Å [PtSe₄ tetrahedron]", "Se": "3 Ni at 2.41 Å and 1 Pt at 2.43 Å"}, "shortest_distances_of_other_pairs_Å": {"Ni–Ni": 3.58}, "lowest_mixture_of_other_formulas": [{"formula": "NiSe", "space_group": "P6_3/mmc", "share_of_atoms": 0.571, "formation_energy_eV_per_atom": -0.348, "structure_is_from": "the Materials Project"}, {"formula": "PtSe2", "space_group": "P-3m1", "share_of_atoms": 0.429, "formation_energy_eV_per_atom": -0.458, "structure_is_from": "the Materials Project"}], "energy_above_that_mixture_meV_per_atom": 73}, "notes_on_the_results": {"notes": ["Through its 6 Se, Ni shares edges with 6 Ni, and corners with 6 Pt. Through its 4 Se, Pt shares corners with 12 Ni.", "No lower state came from starting with parallel or opposed spins."]}, "run_times": {"relaxation_and_ground_state": ["The learned potential PET-OMat, first guess at the structure, which DFT may not use (14 atoms): 15 s on 4 vCPUs (AMD EPYC).", "r²SCAN single point, 6 runs (14 atoms): from 16 s (6×6×6 k-mesh, light settings) to 52 s (6×6×6 k-mesh, spin-polarised, light settings) on 4 vCPUs (Intel Xeon), summing to 3.2 min.", "r²SCAN single point, 3 runs (spin-polarised, light settings): from 14 s (14 atoms, 6×6×6 k-mesh) to 90 s (28 atoms, 108 k-points) on 16 vCPUs, summing to 2.5 min.", "r²SCAN relaxation (14 atoms, 6×6×6 k-mesh, 5 steps): 14 s on 16 vCPUs (Intel Xeon).", "r²SCAN single point with band energies (14 atoms, 6×6×6 k-mesh, bands at 47 k-points): 63 s on 4 vCPUs (Intel Xeon).", "r²SCAN single point with density of states (14 atoms, 4×4×4 k-mesh, 8×8×8 k-mesh for the density of states): 40 s on 4 vCPUs (Intel Xeon).", "r²SCAN+SOC single point with density of states (14 atoms, 4×4×4 k-mesh, 8×8×8 k-mesh for the density of states): 13 s on 16 vCPUs (AMD EPYC).", "Together these used 68 vCPU-minutes."]}}